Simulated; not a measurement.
{"formula": "SrPd2Cu3", "space_group": "P6/mmm", "property": "relaxed structure and formation energy", "method": {"name": "r²SCAN", "program": "dft", "known_error": "On alloys and other crystals with few anions or none in our tests, it missed measured formation enthalpies by 0.05 eV per atom and volumes by 1.5% on average. Its competing phases and elements may have used any of our builds. Put on one zero, their energies agreed within 0.13 meV per atom in nine of ten, but about one magnetic run in fifty ended in another state."}, "notes": ["A learned potential took the relaxation's first steps, and DFT finished it. No distortion of lower symmetry was looked for, except any that an order of spins or orbitals brings, so the crystal may be unstable against one.", "The hull is built from a list of measured and predicted phases of these elements, in the same method. Most of those were relaxed by a learned potential and then loosely by DFT, which in a few left the potential's cell as it was.", "In our tests the cohesive energies of 22 transition metals missed by 0.4 eV per atom on average, and a compound carries its elements' errors in proportion.", "The states at the Fermi level are averaged over about 0.1 eV.", "The formation energy is relative to fcc Sr (ferromagnetic in r²SCAN, unlike the real metal; the moments lower that metal by about 8 meV per Sr atom), fcc Pd (ferromagnetic in r²SCAN, unlike the real metal; the moments lower that metal by about 10 meV per Pd atom) and fcc Cu.", "Our list of phases has no other structure of this formula, so none was compared."], "structure": {"cell": {"a": 5.256, "c": 4.203}, "sites": [["Sr", "1a", 0, 0, 0], ["Pd", "2c", "1/3", "2/3", 0], ["Cu", "3g", 0.5, 0, 0.5]], "relaxed_in": "r²SCAN", "before_relaxation": {"source": "a calculated one from the Open Quantum Materials Database", "space_group": "P6/mmm", "cell": {"a": 5.298, "c": 4.233}, "sites": [["Sr", "1a", 0, 0, 0], ["Pd", "2c", "1/3", "2/3", 0], ["Cu", "3g", 0.5, 0, 0.5]]}}, "values": {"formation_energy_eV_per_atom": -0.302, "energy_above_hull_meV_per_atom": 28, "cohesive_energy_eV_per_atom": 3.92, "band_gap_eV": 0.0, "states_at_fermi_level_per_eV_per_atom": 0.3, "unenhanced_sommerfeld_coefficient_mJ_per_K2_per_mol_of_atoms": 0.7, "density_g_per_cm3": 8.11, "volume_Å3_per_atom": 16.76, "magnetic_order": "none", "dimensions_of_bonding": 3, "is_polar": false, "nearest_neighbours_Å": {"Pd–Cu": 2.59, "Sr–Pd": 3.03}, "neighbours": {"Sr": "6 Pd at 3.03 Å and 12 Cu at 3.36 Å", "Pd": "6 Cu at 2.59 Å, 3 Sr at 3.03 Å and 3 Pd at 3.03 Å", "Cu": "4 Pd at 2.59 Å, 4 Cu at 2.63 Å and 4 Sr at 3.36 Å [icosahedron]"}, "lowest_mixture_of_other_formulas": [{"formula": "SrPd2", "space_group": "Fd-3m", "share_of_atoms": 0.5, "formation_energy_eV_per_atom": -0.661, "structure_is_from": "the Materials Project"}, {"formula": "Cu", "share_of_atoms": 0.5}], "energy_above_that_mixture_meV_per_atom": 28}, "notes_on_the_results": {"notes": ["The relaxed crystal is itself among the listed phases, one built by analogy with a form of SrPd₂Ag₃.", "No lower state came from starting with parallel spins."]}, "run_times": {"relaxation_and_ground_state": ["The learned potential PET-MAD, first guess at the structure, which DFT may not use (6 atoms): 13 s on 4 vCPUs (AMD EPYC).", "r²SCAN single point, 5 runs (6 atoms): from 6 s (150 k-points, spin-polarised) to 11 s (1,200 k-points) on 4 vCPUs (AMD EPYC), summing to 39 s.", "r²SCAN relaxation (6 atoms, 441 k-points, 5 steps): 9 s on 4 vCPUs (AMD EPYC).", "r²SCAN relaxation (6 atoms, 1,200 k-points, 4 steps): 7 s on 16 vCPUs (AMD EPYC).", "r²SCAN single point with band energies (6 atoms, 640 k-points, bands at 209 k-points): 12 s on 4 vCPUs (AMD EPYC).", "Together these used 6.7 vCPU-minutes."]}}